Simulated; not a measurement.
{"series": "Capture at the levels of Ga_Al–Zn_Al in α-Al₂O₃", "what_changes": "the charge", "about": "These values are gathered from the members' own records, and the series may have further members that aren't given here. A pair of members is compared in the methods that have both. The methods disagree on it if two put it in opposite orders, each by more than any stated margin, and it's otherwise too close to tell if one is within that margin. Signs are counted likewise. A percentage is null where the mean size is within the margin. Agreement between methods doesn't show that they're right.", "quantities": [{"quantity": "the level above the valence band, in eV", "methods_and_checks": ["DFT, in supercells of 120 to 224 sites, with the screened hybrid HSE06, r²SCAN with 1/ε∞ of exact exchange (DD-r²SCAN), the middle-range hybrid HISS and plain r²SCAN. Each has its own band edges and its own curves, along the line between the two charges' minima. A small v is a vacancy. HSE06's levels passed their lab check, missing 55 measured ones, mostly in Si, Ge and GaN, by 0.13 eV on average (10% of the gap), while HISS's and r²SCAN's failed it. HSE06's differences within a host missed by 0.14 eV, nearly their own mean size, its only three in oxides were about 0.4 eV too shallow, and no gate oxide or silicon nitride was checked."], "members": [{"member": "(+1/0)", "HSE06": 0.61, "r²SCAN": 0.25}, {"member": "(0/-1)", "HSE06": 1.02, "DD-r²SCAN": 2.0, "HISS": 1.47, "r²SCAN": 0.75}, {"member": "(-2/-3)", "note": "-2 is never the stable charge. Its own record has further notes.", "HSE06": 7.48, "DD-r²SCAN": 8.73, "HISS": 8.22, "r²SCAN": 6.76}], "agreement": {"margin": 0.03, "all methods": {"on_each_member's_sign": {"agree": 3, "disagree": 0}, "on_each_pair's_order": {"agree": 3, "disagree": 0}}, "r²SCAN against HSE06": {"on_each_member's_sign": {"agree": 3, "disagree": 0}, "on_each_pair's_order": {"agree": 3, "disagree": 0}, "mean_difference": -0.45, "mean_absolute_difference_as_percent_of_the_mean_size": 14.8, "mean_absolute_difference_in_changes_between_members_as_percent_of_their_mean_size": 6.6}, "DD-r²SCAN against HSE06": {"on_each_member's_sign": {"agree": 2, "disagree": 0}, "on_each_pair's_order": {"agree": 1, "disagree": 0}, "mean_difference": 1.11, "mean_absolute_difference_as_percent_of_the_mean_size": 26.2, "mean_absolute_difference_in_changes_between_members_as_percent_of_their_mean_size": 4.2}, "HISS against HSE06": {"on_each_member's_sign": {"agree": 2, "disagree": 0}, "on_each_pair's_order": {"agree": 1, "disagree": 0}, "mean_difference": 0.595, "mean_absolute_difference_as_percent_of_the_mean_size": 14.0, "mean_absolute_difference_in_changes_between_members_as_percent_of_their_mean_size": 4.5}}}, {"quantity": "the mean of the two charges' relaxation energies, in eV", "methods_and_checks": ["DFT, in supercells of 120 to 224 sites, with the screened hybrid HSE06, r²SCAN with 1/ε∞ of exact exchange (DD-r²SCAN), the middle-range hybrid HISS and plain r²SCAN. Each has its own band edges and its own curves, along the line between the two charges' minima. A small v is a vacancy. These missed their lab check: 20 in HSE06, mostly in GaN, were too large by 0.17 eV on average (53% of their mean), as an offset and not a factor, though changes within a host were good to 28%."], "members": [{"member": "(+1/0)", "HSE06": 0.77, "r²SCAN": 0.61}, {"member": "(0/-1)", "HSE06": 0.97, "DD-r²SCAN": 1.4, "HISS": 1.37, "r²SCAN": 0.72}, {"member": "(-2/-3)", "note": "-2 is never the stable charge. Its own record has further notes. r²SCAN's rests on an extended curve.", "HSE06": 1.63, "DD-r²SCAN": 1.79, "HISS": 1.84, "r²SCAN": 1.57}], "agreement": {"margin": 0.03, "all methods": {"on_each_member's_sign": {"agree": 3, "disagree": 0}, "on_each_pair's_order": {"agree": 3, "disagree": 0}}, "r²SCAN against HSE06": {"on_each_member's_sign": {"agree": 3, "disagree": 0}, "on_each_pair's_order": {"agree": 3, "disagree": 0}, "mean_difference": -0.157, "mean_absolute_difference_as_percent_of_the_mean_size": 13.9, "mean_absolute_difference_in_changes_between_members_as_percent_of_their_mean_size": 22.1}, "DD-r²SCAN against HSE06": {"on_each_member's_sign": {"agree": 2, "disagree": 0}, "on_each_pair's_order": {"agree": 1, "disagree": 0}, "mean_difference": 0.295, "mean_absolute_difference_as_percent_of_the_mean_size": 22.7, "mean_absolute_difference_in_changes_between_members_as_percent_of_their_mean_size": 40.9}, "HISS against HSE06": {"on_each_member's_sign": {"agree": 2, "disagree": 0}, "on_each_pair's_order": {"agree": 1, "disagree": 0}, "mean_difference": 0.305, "mean_absolute_difference_as_percent_of_the_mean_size": 23.5, "mean_absolute_difference_in_changes_between_members_as_percent_of_their_mean_size": 28.8}}}, {"quantity": "the classical barrier to capturing a hole, in eV, where the level is in the gap and the curves give one under 2.5", "methods_and_checks": ["DFT, in supercells of 120 to 224 sites, with the screened hybrid HSE06, r²SCAN with 1/ε∞ of exact exchange (DD-r²SCAN), the middle-range hybrid HISS and plain r²SCAN. Each has its own band edges and its own curves, along the line between the two charges' minima. A small v is a vacancy. These missed their lab check: half of 16 in HSE06 were 0.12 to 2.3 eV where the measured activation energy is under 0.09, so a high one doesn't show that the real capture is slow."], "members": [{"member": "(+1/0)", "HSE06": 0.01, "r²SCAN": 0.05}, {"member": "(0/-1)", "note": "HSE06's, HISS's and r²SCAN's rest on an extended curve.", "HSE06": 0.02, "HISS": 0.01, "r²SCAN": 0.0}, {"member": "(-2/-3)", "note": "-2 is never the stable charge. Its own record has further notes. HSE06's is over 2.5."}], "agreement": {"margin": 0.03, "all methods": {"on_each_member's_sign": {"agree": 0, "disagree": 0, "too_close_to_tell": 2}, "on_each_pair's_order": {"agree": 0, "disagree": 0, "too_close_to_tell": 1}}, "r²SCAN against HSE06": {"on_each_member's_sign": {"agree": 0, "disagree": 0, "too_close_to_tell": 2}, "on_each_pair's_order": {"agree": 0, "disagree": 0, "too_close_to_tell": 1}, "mean_difference": 0.01, "mean_absolute_difference_as_percent_of_the_mean_size": null, "mean_absolute_difference_in_changes_between_members_as_percent_of_their_mean_size": null}}}]}